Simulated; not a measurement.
{"formula": "RbZn(HSeO3)2Cl", "space_group": "P2/c", "property": "refractive index and optical absorption", "method": {"name": "r²SCAN by independent particles, moved to HSE06's gap, without excitons, local fields, phonons or spin–orbit coupling", "program": "dft", "known_error": "In our tests on 54 crystals with direct gaps over 1.2 eV, it missed the refractive index measured below the gap by 3% on average, while Abbe numbers were about a quarter too high, and absorption near the edge was often only half the measured."}, "notes": ["The remaining notes are on the crystal's structure and ground state.", "The gap in r²SCAN is typically 20 to 30% too narrow, by our tests."], "values": {"refractive_index_at_long_wavelengths": 1.71, "electronic_permittivity": 2.91, "refractive_index_at_589_nm": 1.73, "refractive_index_at_589_nm_by_polarisation": {"at 24° from a": 1.7, "along b": 1.71, "at 11° from c": 1.77}, "birefringence_at_long_wavelengths": 0.065, "birefringence_at_589_nm": 0.07, "abbe_number": 43, "onset_of_direct_absorption_at_1_per_μm_eV": 6.19, "onset_above_band_gap_eV": 0.28, "onset_of_direct_absorption_at_10_per_μm_eV": 6.51, "direct_absorption_at_589_nm_per_μm": 0, "efficiency_of_an_ideal_solar_cell_0.5_μm_thick_by_direct_absorption_percent": 0.0}, "structure": {"cell": {"a": 6.426, "b": 6.157, "c": 10.733, "beta": 103.28}, "sites": [["Rb", "2e", 0, 0.1628, 0.25], ["Zn", "2f", 0.5, 0.5605, 0.25], ["H", "4g", 0.0687, 0.341, 0.589], ["Se", "4g", 0.2954, 0.311, 0.9886], ["Cl", "2f", 0.5, 0.9338, 0.25], ["O", "4g", 0.0326, 0.2155, 0.926], ["O", "4g", 0.2463, 0.4523, 0.1157], ["O", "4g", 0.3135, 0.491, 0.3835]], "relaxed_in": "r²SCAN", "starting_structure": "a measured one from the Crystallography Open Database"}, "ground_state": {"method": "r²SCAN", "program": "dft", "energy_above_hull_meV_per_atom": 0, "magnetic_order": "none"}, "notes_on_the_results": {"notes": ["Every transition is moved up by 1.08 eV, which makes the least direct gap 6.08 eV, as in HSE06. The band gap in HSE06 is 5.90 eV, and without phonons nothing is absorbed between the two.", "The transition across r²SCAN's least direct gap, at Γ, is forbidden or nearly so: its Kane energy 2|p|²/m is under 0.01 eV. The first transition at that point whose mean Kane energy is 1 eV or more lies 0.60 eV higher.", "Some polarisation reaches 1 per μm at 6.15 eV, and at 6.30 eV all of them do, a spread of 0.15 eV. The first polarisation lies along b and the last along a, 90° apart.", "Up to 13 eV, the mean ε₂, smoothed, has peaks of 3.6 at 8.1 eV and 3.4 at 11.9 eV.", "The onsets share the error of HSE06's gap. In our tests on crystals other than halides to which it gave 4 to 6 eV, HSE06 missed 14 measured band gaps by 0.4 eV on average, nearly always too narrow, and 28 edges of absorption by as much, either way."]}, "run_times": {"this_property": ["HSE06 single point with band energies (26 atoms, 12 k-points, bands at 7 k-points): 40 s on 16 vCPUs (AMD EPYC).", "r²SCAN single point with independent-particle optics (26 atoms, 48 k-points, 85 empty bands): 14 min on 4 vCPUs (AMD EPYC).", "r²SCAN single point with independent-particle optics (26 atoms, 48 k-points, 1 k-point for the optics, 53 empty bands): 16 s on 16 vCPUs (AMD EPYC).", "Together these used 70 vCPU-minutes."]}}